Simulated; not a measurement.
{"material": "amorphous La₀.₆Ca₀.₄O₁.₃ on GaN", "family": "amorphous insulators on GaN and silicon carbide", "design": {"channel": "GaN", "host": "La", "guest": "Ca", "share": 0.4, "nitrogen": 0}, "what": "one periodic stack of amorphous La₀.₆Ca₀.₄O₁.₃ and GaN(0001), with two interfaces", "formula": "Ca17Ga120La26H18N120O65", "method": "Quenched from the melt with the learned potential PET-MAD, and partly relaxed in r²SCAN with the channel's inner planes held. The barriers use this stack's line-up, HSE06 edges for the channel, and dielectric-dependent PBE0 edges for the vibrating glass. The channel is two mirrored halves, whose backs are capped with hydrogen and face each other across a gap.", "check_against_measurements": {"summary": "Barriers for holes were compared with 18 photoemission values from three groups, mostly of simple oxides on GaN. A change of insulator within one group's values was 0.63 eV off, against 1.03 eV for predicting no change, but among the metal oxides alone it was hardly better than predicting no change. Barriers for electrons failed the same check (1.6 eV off, no better than no change), and oxynitrides, the interface's own dipole and the other properties are unchecked.", "properties": {"barrier for holes": {"bar": "missed, with an error in a change of 0.63 eV, where 0.5 was allowed and predicting no change gives 1.03", "least_change_taken_as_resolved": "0.65 eV"}}, "failed": {"barrier for electrons": "an error in a change of 1.63 eV, against a bar of 0.50 and 1.60 for predicting no change"}}, "known_limit": "Against 12 measured cases on GaN and SiC, ten of this method's conduction edges were within about 0.8 eV, as often high as low. MgO's was about 3 eV too low, and that of an oxide of Al and Ti 1.5 eV too high. So a change in the barrier for electrons between insulators was no better than predicting none.", "caveats": ["By our own rule, a cell is partly crystallised if its cations' strongest Bragg peak is over half a perfect crystal's. Glassy ones have 0.15 to 0.4 of it, and some lie between.", "The hybrid's gaps of these glasses can miss those of real films by about 2 eV either way. Silica's is 9.9 eV against a measured 8.9 (Afanas'ev and Stesmans, 2000), and MgO's barriers on GaN are 2.3 eV for holes and 0.1 for electrons, against a measured 1.2 and 2.8 (Supardan and colleagues, 2019)."], "against_photoemission": "This very pair wasn't compared. In the check's La₂O₃ on GaN, the barrier for holes is 0.97 eV below one group's measured value. This design may miss by another amount.", "quench_ps": 13.8, "partly_crystallised": false, "strongest_bragg_peak_of_the_cations": 0.274, "barriers_ev": {"electrons": 1.719, "holes": 0.111}, "r2scan_gap_at_one_k_point_ev": 1.83, "largest_force_left_ev_angstrom": 0.232, "structure_from_learned_potential": {"lattice_angstrom": [[9.567, 5.524, 0.0], [-9.567, 5.524, 0.0], [0.0, 0.0, 48.75]], "sites_fractional": [["Ga", 0.0011, 0.5053, 0.5652], ["Ga", 0.1791, 0.8419, 0.5787], ["Ga", 0.9982, 0.9896, 0.5771], ["Ga", 0.1726, 0.3329, 0.5685], ["Ga", 0.3364, 0.6633, 0.5778], ["Ga", 0.3323, 0.1747, 0.5765], ["Ga", 0.5146, 0.5056, 0.5774], ["Ga", 0.6715, 0.8321, 0.569], ["Ga", 0.5098, 0.0028, 0.5777], ["Ga", 0.6657, 0.3267, 0.5783], ["Ga", 0.8523, 0.6673, 0.5778], ["Ga", 0.8486, 0.1752, 0.5758], ["N", 0.174, 0.6712, 0.563], ["N", 0.3441, 0.0092, 0.5641], ["N", 0.16, 0.1606, 0.5614], ["N", 0.3419, 0.501, 0.5631], ["N", 0.5006, 0.8296, 0.5632], ["N", 0.5049, 0.3359, 0.5631], ["N", 0.6833, 0.6708, 0.5623], ["N", 0.8376, 0.0025, 0.5626], ["N", 0.6765, 0.1674, 0.5633], ["N", 0.8282, 0.4929, 0.5613], ["N", 0.0114, 0.8329, 0.5624], ["N", 0.0098, 0.3409, 0.5598], ["Ga", 0.1707, 0.6712, 0.5217], ["Ga", 0.3348, 0.0016, 0.5235], ["Ga", 0.166, 0.1635, 0.5214], ["Ga", 0.3366, 0.5022, 0.522], ["Ga", 0.4991, 0.8338, 0.5221], ["Ga", 0.5006, 0.3332, 0.523], ["Ga", 0.669, 0.6655, 0.522], ["Ga", 0.8357, 0.0017, 0.5218], ["Ga", 0.6673, 0.1672, 0.5231], ["Ga", 0.8286, 0.4988, 0.5212], ["Ga", 0.0014, 0.8328, 0.5228], ["Ga", 0.9997, 0.332, 0.5197], ["N", 0.0, 0.5, 0.5091], ["N", 0.1667, 0.8333, 0.5091], ["N", 0.0, 0.0, 0.5091], ["N", 0.1667, 0.3333, 0.5091], ["N", 0.3333, 0.6667, 0.5091], ["N", 0.3333, 0.1667, 0.5091], ["N", 0.5, 0.5, 0.5091], ["N", 0.6667, 0.8333, 0.5091], ["N", 0.5, 0.0, 0.5091], ["N", 0.6667, 0.3333, 0.5091], ["N", 0.8333, 0.6667, 0.5091], ["N", 0.8333, 0.1667, 0.5091], ["Ga", 0.0, 0.5, 0.469], ["Ga", 0.1667, 0.8333, 0.469], ["Ga", 0.0, 0.0, 0.469], ["Ga", 0.1667, 0.3333, 0.469], ["Ga", 0.3333, 0.6667, 0.469], ["Ga", 0.3333, 0.1667, 0.469], ["Ga", 0.5, 0.5, 0.469], ["Ga", 0.6667, 0.8333, 0.469], ["Ga", 0.5, 0.0, 0.469], ["Ga", 0.6667, 0.3333, 0.469], ["Ga", 0.8333, 0.6667, 0.469], ["Ga", 0.8333, 0.1667, 0.469], ["N", 0.1667, 0.6667, 0.4559], ["N", 0.3333, 1.0, 0.4559], ["N", 0.1667, 0.1667, 0.4559], ["N", 0.3333, 0.5, 0.4559], ["N", 0.5, 0.8333, 0.4559], ["N", 0.5, 0.3333, 0.4559], ["N", 0.6667, 0.6667, 0.4559], ["N", 0.8333, 1.0, 0.4559], ["N", 0.6667, 0.1667, 0.4559], ["N", 0.8333, 0.5, 0.4559], ["N", 0.0, 0.8333, 0.4559], ["N", 1.0, 0.3333, 0.4559], ["Ga", 0.1667, 0.6667, 0.4157], ["Ga", 0.3333, 1.0, 0.4157], ["Ga", 0.1667, 0.1667, 0.4157], ["Ga", 0.3333, 0.5, 0.4157], ["Ga", 0.5, 0.8333, 0.4157], ["Ga", 0.5, 0.3333, 0.4157], ["Ga", 0.6667, 0.6667, 0.4157], ["Ga", 0.8333, 1.0, 0.4157], ["Ga", 0.6667, 0.1667, 0.4157], ["Ga", 0.8333, 0.5, 0.4157], ["Ga", 0.0, 0.8333, 0.4157], ["Ga", 1.0, 0.3333, 0.4157], ["N", 0.0, 0.5, 0.4026], ["N", 0.1667, 0.8333, 0.4026], ["N", 0.0, 0.0, 0.4026], ["N", 0.1667, 0.3333, 0.4026], ["N", 0.3333, 0.6667, 0.4026], ["N", 0.3333, 0.1667, 0.4026], ["N", 0.5, 0.5, 0.4026], ["N", 0.6667, 0.8333, 0.4026], ["N", 0.5, 0.0, 0.4026], ["N", 0.6667, 0.3333, 0.4026], ["N", 0.8333, 0.6667, 0.4026], ["N", 0.8333, 0.1667, 0.4026], ["Ga", 0.0, 0.5, 0.3624], ["Ga", 0.1667, 0.8333, 0.3624], ["Ga", 0.0, 0.0, 0.3624], ["Ga", 0.1667, 0.3333, 0.3624], ["Ga", 0.3333, 0.6667, 0.3624], ["Ga", 0.3333, 0.1667, 0.3624], ["Ga", 0.5, 0.5, 0.3624], ["Ga", 0.6667, 0.8333, 0.3624], ["Ga", 0.5, 0.0, 0.3624], ["Ga", 0.6667, 0.3333, 0.3624], ["Ga", 0.8333, 0.6667, 0.3624], ["Ga", 0.8333, 0.1667, 0.3624], ["N", 0.1667, 0.6667, 0.3493], ["N", 0.3333, 1.0, 0.3493], ["N", 0.1667, 0.1667, 0.3493], ["N", 0.3333, 0.5, 0.3493], ["N", 0.5, 0.8333, 0.3493], ["N", 0.5, 0.3333, 0.3493], ["N", 0.6667, 0.6667, 0.3493], ["N", 0.8333, 1.0, 0.3493], ["N", 0.6667, 0.1667, 0.3493], ["N", 0.8333, 0.5, 0.3493], ["N", 0.0, 0.8333, 0.3493], ["N", 1.0, 0.3333, 0.3493], ["H", 0.3333, 1.0, 0.3284], ["H", 0.1667, 0.1667, 0.3284], ["H", 0.3333, 0.5, 0.3284], ["H", 0.5, 0.8333, 0.3284], ["H", 0.6667, 0.6667, 0.3284], ["H", 0.6667, 0.1667, 0.3284], ["H", 0.8333, 0.5, 0.3284], ["H", 0.0, 0.8333, 0.3284], ["H", 1.0, 0.3333, 0.3284], ["Ga", 0.9973, 0.4937, 0.0002], ["Ga", 0.1592, 0.8337, 0.9984], ["Ga", 0.9955, 0.0023, 0.9983], ["Ga", 0.1748, 0.3356, 0.9976], ["Ga", 0.3257, 0.6707, 0.999], ["Ga", 0.3485, 0.1636, 0.9984], ["Ga", 0.5052, 0.4975, 0.9998], ["Ga", 0.6652, 0.8249, 0.9989], ["Ga", 0.4983, 0.9968, 0.0087], ["Ga", 0.6672, 0.3322, 0.0128], ["Ga", 0.8333, 0.6627, 0.9978], ["Ga", 0.8303, 0.1692, 0.9992], ["N", 0.1597, 0.6665, 0.013], ["N", 0.3302, 0.9939, 0.0142], ["N", 0.1751, 0.1654, 0.0105], ["N", 0.3382, 0.5058, 0.0116], ["N", 0.5001, 0.8302, 0.0132], ["N", 0.4986, 0.331, 0.0152], ["N", 0.6694, 0.663, 0.0132], ["N", 0.8272, 0.9994, 0.0122], ["N", 0.6646, 0.1632, 0.0161], ["N", 0.8344, 0.5, 0.0148], ["N", 0.9934, 0.8336, 0.0123], ["N", 0.0037, 0.3284, 0.0127], ["Ga", 0.1662, 0.6673, 0.0529], ["Ga", 0.3301, 0.9991, 0.0543], ["Ga", 0.1671, 0.1665, 0.0518], ["Ga", 0.3334, 0.5005, 0.0523], ["Ga", 0.5002, 0.8298, 0.054], ["Ga", 0.4958, 0.3332, 0.0551], ["Ga", 0.6678, 0.6662, 0.053], ["Ga", 0.8328, 0.9995, 0.0525], ["Ga", 0.6683, 0.1647, 0.0564], ["Ga", 0.838, 0.505, 0.0548], ["Ga", 0.9988, 0.8337, 0.0524], ["Ga", 0.0013, 0.3327, 0.0527], ["N", 0.0, 0.5, 0.0664], ["N", 0.1667, 0.8333, 0.0664], ["N", 0.0, 0.0, 0.0664], ["N", 0.1667, 0.3333, 0.0664], ["N", 0.3333, 0.6667, 0.0664], ["N", 0.3333, 0.1667, 0.0664], ["N", 0.5, 0.5, 0.0664], ["N", 0.6667, 0.8333, 0.0664], ["N", 0.5, 0.0, 0.0664], ["N", 0.6667, 0.3333, 0.0664], ["N", 0.8333, 0.6667, 0.0664], ["N", 0.8333, 0.1667, 0.0664], ["Ga", 0.0, 0.5, 0.1065], ["Ga", 0.1667, 0.8333, 0.1065], ["Ga", 0.0, 0.0, 0.1065], ["Ga", 0.1667, 0.3333, 0.1065], ["Ga", 0.3333, 0.6667, 0.1065], ["Ga", 0.3333, 0.1667, 0.1065], ["Ga", 0.5, 0.5, 0.1065], ["Ga", 0.6667, 0.8333, 0.1065], ["Ga", 0.5, 0.0, 0.1065], ["Ga", 0.6667, 0.3333, 0.1065], ["Ga", 0.8333, 0.6667, 0.1065], ["Ga", 0.8333, 0.1667, 0.1065], ["N", 0.1667, 0.6667, 0.1197], ["N", 0.3333, 1.0, 0.1197], ["N", 0.1667, 0.1667, 0.1197], ["N", 0.3333, 0.5, 0.1197], ["N", 0.5, 0.8333, 0.1197], ["N", 0.5, 0.3333, 0.1197], ["N", 0.6667, 0.6667, 0.1197], ["N", 0.8333, 1.0, 0.1197], ["N", 0.6667, 0.1667, 0.1197], ["N", 0.8333, 0.5, 0.1197], ["N", 0.0, 0.8333, 0.1197], ["N", 1.0, 0.3333, 0.1197], ["Ga", 0.1667, 0.6667, 0.1598], ["Ga", 0.3333, 1.0, 0.1598], ["Ga", 0.1667, 0.1667, 0.1598], ["Ga", 0.3333, 0.5, 0.1598], ["Ga", 0.5, 0.8333, 0.1598], ["Ga", 0.5, 0.3333, 0.1598], ["Ga", 0.6667, 0.6667, 0.1598], ["Ga", 0.8333, 1.0, 0.1598], ["Ga", 0.6667, 0.1667, 0.1598], ["Ga", 0.8333, 0.5, 0.1598], ["Ga", 0.0, 0.8333, 0.1598], ["Ga", 1.0, 0.3333, 0.1598], ["N", 0.0, 0.5, 0.173], ["N", 0.1667, 0.8333, 0.173], ["N", 0.0, 0.0, 0.173], ["N", 0.1667, 0.3333, 0.173], ["N", 0.3333, 0.6667, 0.173], ["N", 0.3333, 0.1667, 0.173], ["N", 0.5, 0.5, 0.173], ["N", 0.6667, 0.8333, 0.173], ["N", 0.5, 0.0, 0.173], ["N", 0.6667, 0.3333, 0.173], ["N", 0.8333, 0.6667, 0.173], ["N", 0.8333, 0.1667, 0.173], ["Ga", 0.0, 0.5, 0.2131], ["Ga", 0.1667, 0.8333, 0.2131], ["Ga", 0.0, 0.0, 0.2131], ["Ga", 0.1667, 0.3333, 0.2131], ["Ga", 0.3333, 0.6667, 0.2131], ["Ga", 0.3333, 0.1667, 0.2131], ["Ga", 0.5, 0.5, 0.2131], ["Ga", 0.6667, 0.8333, 0.2131], ["Ga", 0.5, 0.0, 0.2131], ["Ga", 0.6667, 0.3333, 0.2131], ["Ga", 0.8333, 0.6667, 0.2131], ["Ga", 0.8333, 0.1667, 0.2131], ["N", 0.1667, 0.6667, 0.2262], ["N", 0.3333, 1.0, 0.2262], ["N", 0.1667, 0.1667, 0.2262], ["N", 0.3333, 0.5, 0.2262], ["N", 0.5, 0.8333, 0.2262], ["N", 0.5, 0.3333, 0.2262], ["N", 0.6667, 0.6667, 0.2262], ["N", 0.8333, 1.0, 0.2262], ["N", 0.6667, 0.1667, 0.2262], ["N", 0.8333, 0.5, 0.2262], ["N", 0.0, 0.8333, 0.2262], ["N", 1.0, 0.3333, 0.2262], ["H", 0.3333, 1.0, 0.2472], ["H", 0.1667, 0.1667, 0.2472], ["H", 0.3333, 0.5, 0.2472], ["H", 0.5, 0.8333, 0.2472], ["H", 0.6667, 0.6667, 0.2472], ["H", 0.6667, 0.1667, 0.2472], ["H", 0.8333, 0.5, 0.2472], ["H", 0.0, 0.8333, 0.2472], ["H", 1.0, 0.3333, 0.2472], ["La", 0.6408, 0.1267, 0.7191], ["La", 0.6751, 0.381, 0.9496], ["O", 0.4163, 0.5766, 0.8943], ["La", 0.4216, 0.1755, 0.6442], ["O", 0.487, 0.2291, 0.8036], ["O", 0.8948, 0.3827, 0.6636], ["O", 0.6131, 0.8014, 0.8356], ["O", 0.1558, 0.8626, 0.9618], ["O", 0.8851, 0.079, 0.668], ["O", 0.0145, 0.4733, 0.907], ["La", 0.8168, 0.3191, 0.878], ["La", 0.8081, 0.8699, 0.6958], ["O", 0.2991, 0.2144, 0.6114], ["O", 0.5545, 0.0838, 0.6729], ["La", 0.2214, 0.0666, 0.7152], ["O", 0.1436, 0.8807, 0.7867], ["Ca", 0.2697, 0.3968, 0.7535], ["Ca", 0.0355, 0.8256, 0.6408], ["O", 0.9057, 0.6357, 0.6117], ["O", 0.1993, 0.0524, 0.6673], ["O", 0.315, 0.6411, 0.6152], ["O", 0.9783, 0.9546, 0.6133], ["Ca", 0.313, 0.853, 0.7669], ["O", 0.1389, 0.6745, 0.6669], ["La", 0.7456, 0.1551, 0.6427], ["La", 0.3786, 0.8332, 0.6459], ["O", 0.9842, 0.8266, 0.8417], ["O", 0.0749, 0.9596, 0.9095], ["O", 0.9781, 0.0234, 0.961], ["La", 0.6022, 0.4086, 0.7762], ["O", 0.0569, 0.6636, 0.7346], ["O", 0.205, 0.7678, 0.9044], ["Ca", 0.6312, 0.7801, 0.7582], ["O", 0.3825, 0.9652, 0.7276], ["O", 0.141, 0.2131, 0.7237], ["La", 0.0645, 0.5036, 0.6315], ["O", 0.8733, 0.2384, 0.7849], ["O", 0.8744, 0.173, 0.9031], ["La", 0.3082, 0.704, 0.7127], ["O", 0.4005, 0.6958, 0.7549], ["Ca", 0.0017, 0.3245, 0.9391], ["O", 0.7088, 0.3909, 0.7242], ["La", 0.7196, 0.9979, 0.935], ["O", 0.521, 0.907, 0.9135], ["La", 0.3963, 0.6675, 0.809], ["La", 0.197, 0.591, 0.8778], ["Ca", 0.0491, 0.6497, 0.9385], ["O", 0.9925, 0.928, 0.7238], ["O", 0.1566, 0.5604, 0.792], ["La", 0.1129, 0.0517, 0.81], ["O", 0.671, 0.3687, 0.9069], ["O", 0.7165, 0.683, 0.7308], ["Ca", 0.0822, 0.1523, 0.6356], ["O", 0.8803, 0.2622, 0.7246], ["O", 0.1994, 0.3493, 0.9599], ["La", 0.9757, 0.0601, 0.8805], ["O", 0.9255, 0.2271, 0.6103], ["O", 0.4112, 0.1614, 0.9627], ["O", 0.8275, 0.6706, 0.6733], ["O", 0.5521, 0.5866, 0.793], ["Ca", 0.7062, 0.5186, 0.6362], ["Ca", 0.3483, 0.8965, 0.9378], ["Ca", 0.9398, 0.7634, 0.7561], ["O", 0.2767, 0.4645, 0.8415], ["La", 0.0501, 0.6653, 0.8168], ["O", 0.2647, 0.1095, 0.8513], ["O", 0.7175, 0.9634, 0.7285], ["O", 0.6449, 0.7905, 0.9618], ["La", 0.0461, 0.2961, 0.6929], ["O", 0.7809, 0.1864, 0.9642], ["Ca", 0.9404, 0.1131, 0.753], ["O", 0.8436, 0.9045, 0.7872], ["Ca", 0.8815, 0.8224, 0.9365], ["O", 0.8332, 0.5926, 0.792], ["Ca", 0.0656, 0.3464, 0.8157], ["O", 0.9612, 0.1208, 0.836], ["O", 0.1388, 0.233, 0.7845], ["Ca", 0.1578, 0.8895, 0.8741], ["O", 0.1687, 0.482, 0.7231], ["La", 0.3596, 0.3605, 0.8682], ["O", 0.2629, 0.7805, 0.8436], ["O", 0.1972, 0.2577, 0.8997], ["Ca", 0.9893, 0.4437, 0.7559], ["Ca", 0.397, 0.5189, 0.6438], ["O", 0.3191, 0.6982, 0.9619], ["O", 0.7756, 0.8704, 0.9012], ["La", 0.7629, 0.7287, 0.8203], ["La", 0.2021, 0.1382, 0.9402], ["O", 0.6586, 0.1337, 0.8478], ["O", 0.5553, 0.5536, 0.6126], ["O", 0.522, 0.4706, 0.9629], ["O", 0.2186, 0.8536, 0.6154], ["La", 0.9257, 0.5573, 0.6968], ["O", 0.4452, 0.703, 0.6745], ["O", 0.6537, 0.3075, 0.616], ["O", 0.9926, 0.4733, 0.8474], ["O", 0.5405, 0.9947, 0.6146], ["La", 0.4265, 0.5888, 0.9412], ["La", 0.4372, 0.0497, 0.8307], ["La", 0.576, 0.4796, 0.7074], ["O", 0.492, 0.9222, 0.7979], ["O", 0.8329, 0.6306, 0.9603], ["O", 0.1636, 0.3838, 0.6495], ["La", 0.7425, 0.052, 0.8123], ["Ca", 0.5708, 0.8016, 0.8801], ["O", 0.9604, 0.4671, 0.9643], ["O", 0.4996, 0.3873, 0.6638], ["O", 0.4342, 0.3484, 0.7412]]}, "structure_after_r2scan": {"lattice_angstrom": [[9.567, 5.524, 0.0], [-9.567, 5.524, 0.0], [0.0, 0.0, 48.75]], "sites_fractional": [["Ga", 0.9997, 0.5044, 0.5664], ["Ga", 0.1788, 0.8444, 0.5787], ["Ga", 0.996, 0.9895, 0.5767], ["Ga", 0.1735, 0.3304, 0.5706], ["Ga", 0.3338, 0.6621, 0.5777], ["Ga", 0.3292, 0.1755, 0.5765], ["Ga", 0.5121, 0.5055, 0.5781], ["Ga", 0.6696, 0.8321, 0.5706], ["Ga", 0.5097, 0.0022, 0.5773], ["Ga", 0.6616, 0.3261, 0.5782], ["Ga", 0.8506, 0.6666, 0.5779], ["Ga", 0.8453, 0.1746, 0.5761], ["N", 0.1718, 0.6719, 0.563], ["N", 0.3447, 0.0113, 0.5638], ["N", 0.1576, 0.1587, 0.5608], ["N", 0.3402, 0.5, 0.5631], ["N", 0.4988, 0.8279, 0.5627], ["N", 0.5022, 0.3364, 0.5629], ["N", 0.6818, 0.6711, 0.5627], ["N", 0.8349, 0.0024, 0.5625], ["N", 0.675, 0.1685, 0.5629], ["N", 0.8269, 0.492, 0.5614], ["N", 0.0097, 0.8324, 0.5623], ["N", 0.0106, 0.3408, 0.5605], ["Ga", 0.1703, 0.671, 0.5222], ["Ga", 0.3351, 0.0023, 0.5236], ["Ga", 0.1656, 0.1639, 0.5215], ["Ga", 0.336, 0.5014, 0.5226], ["Ga", 0.4991, 0.8334, 0.5224], ["Ga", 0.5003, 0.3336, 0.5233], ["Ga", 0.6689, 0.6659, 0.5226], ["Ga", 0.8349, 0.0013, 0.5223], ["Ga", 0.6673, 0.1674, 0.5232], ["Ga", 0.8287, 0.4987, 0.5216], ["Ga", 0.0014, 0.8328, 0.523], ["Ga", 0.0005, 0.3323, 0.5206], ["N", 0.0, 0.5, 0.5091], ["N", 0.1667, 0.8333, 0.5091], ["N", 0.0, 0.0, 0.5091], ["N", 0.1667, 0.3333, 0.5091], ["N", 0.3333, 0.6667, 0.5091], ["N", 0.3333, 0.1667, 0.5091], ["N", 0.5, 0.5, 0.5091], ["N", 0.6667, 0.8333, 0.5091], ["N", 0.5, 0.0, 0.5091], ["N", 0.6667, 0.3333, 0.5091], ["N", 0.8333, 0.6667, 0.5091], ["N", 0.8333, 0.1667, 0.5091], ["Ga", 0.0, 0.5, 0.469], ["Ga", 0.1667, 0.8333, 0.469], ["Ga", 0.0, 0.0, 0.469], ["Ga", 0.1667, 0.3333, 0.469], ["Ga", 0.3333, 0.6667, 0.469], ["Ga", 0.3333, 0.1667, 0.469], ["Ga", 0.5, 0.5, 0.469], ["Ga", 0.6667, 0.8333, 0.469], ["Ga", 0.5, 0.0, 0.469], ["Ga", 0.6667, 0.3333, 0.469], ["Ga", 0.8333, 0.6667, 0.469], ["Ga", 0.8333, 0.1667, 0.469], ["N", 0.1667, 0.6667, 0.4559], ["N", 0.3333, 1.0, 0.4559], ["N", 0.1667, 0.1667, 0.4559], ["N", 0.3333, 0.5, 0.4559], ["N", 0.5, 0.8333, 0.4559], ["N", 0.5, 0.3333, 0.4559], ["N", 0.6667, 0.6667, 0.4559], ["N", 0.8333, 1.0, 0.4559], ["N", 0.6667, 0.1667, 0.4559], ["N", 0.8333, 0.5, 0.4559], ["N", 0.0, 0.8333, 0.4559], ["N", 1.0, 0.3333, 0.4559], ["Ga", 0.1667, 0.6667, 0.4157], ["Ga", 0.3333, 1.0, 0.4157], ["Ga", 0.1667, 0.1667, 0.4157], ["Ga", 0.3333, 0.5, 0.4157], ["Ga", 0.5, 0.8333, 0.4157], ["Ga", 0.5, 0.3333, 0.4157], ["Ga", 0.6667, 0.6667, 0.4157], ["Ga", 0.8333, 1.0, 0.4157], ["Ga", 0.6667, 0.1667, 0.4157], ["Ga", 0.8333, 0.5, 0.4157], ["Ga", 0.0, 0.8333, 0.4157], ["Ga", 1.0, 0.3333, 0.4157], ["N", 0.0, 0.5, 0.4026], ["N", 0.1667, 0.8333, 0.4026], ["N", 0.0, 0.0, 0.4026], ["N", 0.1667, 0.3333, 0.4026], ["N", 0.3333, 0.6667, 0.4026], ["N", 0.3333, 0.1667, 0.4026], ["N", 0.5, 0.5, 0.4026], ["N", 0.6667, 0.8333, 0.4026], ["N", 0.5, 0.0, 0.4026], ["N", 0.6667, 0.3333, 0.4026], ["N", 0.8333, 0.6667, 0.4026], ["N", 0.8333, 0.1667, 0.4026], ["Ga", 0.0, 0.5, 0.3624], ["Ga", 0.1667, 0.8333, 0.3624], ["Ga", 0.0, 0.0, 0.3624], ["Ga", 0.1667, 0.3333, 0.3624], ["Ga", 0.3333, 0.6667, 0.3624], ["Ga", 0.3333, 0.1667, 0.3624], ["Ga", 0.5, 0.5, 0.3624], ["Ga", 0.6667, 0.8333, 0.3624], ["Ga", 0.5, 0.0, 0.3624], ["Ga", 0.6667, 0.3333, 0.3624], ["Ga", 0.8333, 0.6667, 0.3624], ["Ga", 0.8333, 0.1667, 0.3624], ["N", 0.1667, 0.6667, 0.3493], ["N", 0.3333, 1.0, 0.3493], ["N", 0.1667, 0.1667, 0.3493], ["N", 0.3333, 0.5, 0.3493], ["N", 0.5, 0.8333, 0.3493], ["N", 0.5, 0.3333, 0.3493], ["N", 0.6667, 0.6667, 0.3493], ["N", 0.8333, 1.0, 0.3493], ["N", 0.6667, 0.1667, 0.3493], ["N", 0.8333, 0.5, 0.3493], ["N", 0.0, 0.8333, 0.3493], ["N", 1.0, 0.3333, 0.3493], ["H", 0.3333, 1.0, 0.3284], ["H", 0.1667, 0.1667, 0.3284], ["H", 0.3333, 0.5, 0.3284], ["H", 0.5, 0.8333, 0.3284], ["H", 0.6667, 0.6667, 0.3284], ["H", 0.6667, 0.1667, 0.3284], ["H", 0.8333, 0.5, 0.3284], ["H", 0.0, 0.8333, 0.3284], ["H", 1.0, 0.3333, 0.3284], ["Ga", 0.0025, 0.4974, 0.9999], ["Ga", 0.1547, 0.8308, 0.9984], ["Ga", 0.9926, 0.0012, 0.9984], ["Ga", 0.168, 0.3344, 0.9972], ["Ga", 0.3251, 0.6714, 0.9997], ["Ga", 0.3421, 0.1634, 0.9978], ["Ga", 0.4981, 0.5002, 0.9986], ["Ga", 0.6662, 0.8286, 0.9991], ["Ga", 0.4961, 0.9955, 0.0082], ["Ga", 0.6677, 0.3326, 0.0099], ["Ga", 0.8285, 0.6602, 0.9973], ["Ga", 0.8311, 0.1716, 0.9992], ["N", 0.1613, 0.6696, 0.014], ["N", 0.3286, 0.9951, 0.0135], ["N", 0.1718, 0.1651, 0.0108], ["N", 0.3327, 0.504, 0.0118], ["N", 0.5008, 0.8311, 0.0138], ["N", 0.4989, 0.3333, 0.0135], ["N", 0.6652, 0.6624, 0.0128], ["N", 0.8269, 0.0018, 0.0128], ["N", 0.6624, 0.1633, 0.0157], ["N", 0.835, 0.4998, 0.0139], ["N", 0.9887, 0.8315, 0.0124], ["N", 0.0012, 0.3297, 0.0134], ["Ga", 0.1662, 0.6676, 0.0531], ["Ga", 0.3298, 0.9991, 0.0537], ["Ga", 0.1666, 0.1665, 0.0516], ["Ga", 0.3325, 0.5001, 0.0521], ["Ga", 0.5005, 0.8303, 0.0539], ["Ga", 0.4967, 0.3336, 0.0539], ["Ga", 0.6672, 0.666, 0.0525], ["Ga", 0.8328, 0.0, 0.0525], ["Ga", 0.6681, 0.1655, 0.0556], ["Ga", 0.8373, 0.5042, 0.054], ["Ga", 0.9978, 0.8332, 0.0522], ["Ga", 0.0011, 0.3329, 0.0527], ["N", 0.0, 0.5, 0.0664], ["N", 0.1667, 0.8333, 0.0664], ["N", 0.0, 0.0, 0.0664], ["N", 0.1667, 0.3333, 0.0664], ["N", 0.3333, 0.6667, 0.0664], ["N", 0.3333, 0.1667, 0.0664], ["N", 0.5, 0.5, 0.0664], ["N", 0.6667, 0.8333, 0.0664], ["N", 0.5, 0.0, 0.0664], ["N", 0.6667, 0.3333, 0.0664], ["N", 0.8333, 0.6667, 0.0664], ["N", 0.8333, 0.1667, 0.0664], ["Ga", 0.0, 0.5, 0.1065], ["Ga", 0.1667, 0.8333, 0.1065], ["Ga", 0.0, 0.0, 0.1065], ["Ga", 0.1667, 0.3333, 0.1065], ["Ga", 0.3333, 0.6667, 0.1065], ["Ga", 0.3333, 0.1667, 0.1065], ["Ga", 0.5, 0.5, 0.1065], ["Ga", 0.6667, 0.8333, 0.1065], ["Ga", 0.5, 0.0, 0.1065], ["Ga", 0.6667, 0.3333, 0.1065], ["Ga", 0.8333, 0.6667, 0.1065], ["Ga", 0.8333, 0.1667, 0.1065], ["N", 0.1667, 0.6667, 0.1197], ["N", 0.3333, 1.0, 0.1197], ["N", 0.1667, 0.1667, 0.1197], ["N", 0.3333, 0.5, 0.1197], ["N", 0.5, 0.8333, 0.1197], ["N", 0.5, 0.3333, 0.1197], ["N", 0.6667, 0.6667, 0.1197], ["N", 0.8333, 1.0, 0.1197], ["N", 0.6667, 0.1667, 0.1197], ["N", 0.8333, 0.5, 0.1197], ["N", 0.0, 0.8333, 0.1197], ["N", 1.0, 0.3333, 0.1197], ["Ga", 0.1667, 0.6667, 0.1598], ["Ga", 0.3333, 1.0, 0.1598], ["Ga", 0.1667, 0.1667, 0.1598], ["Ga", 0.3333, 0.5, 0.1598], ["Ga", 0.5, 0.8333, 0.1598], ["Ga", 0.5, 0.3333, 0.1598], ["Ga", 0.6667, 0.6667, 0.1598], ["Ga", 0.8333, 1.0, 0.1598], ["Ga", 0.6667, 0.1667, 0.1598], ["Ga", 0.8333, 0.5, 0.1598], ["Ga", 0.0, 0.8333, 0.1598], ["Ga", 1.0, 0.3333, 0.1598], ["N", 0.0, 0.5, 0.173], ["N", 0.1667, 0.8333, 0.173], ["N", 0.0, 0.0, 0.173], ["N", 0.1667, 0.3333, 0.173], ["N", 0.3333, 0.6667, 0.173], ["N", 0.3333, 0.1667, 0.173], ["N", 0.5, 0.5, 0.173], ["N", 0.6667, 0.8333, 0.173], ["N", 0.5, 0.0, 0.173], ["N", 0.6667, 0.3333, 0.173], ["N", 0.8333, 0.6667, 0.173], ["N", 0.8333, 0.1667, 0.173], ["Ga", 0.0, 0.5, 0.2131], ["Ga", 0.1667, 0.8333, 0.2131], ["Ga", 0.0, 0.0, 0.2131], ["Ga", 0.1667, 0.3333, 0.2131], ["Ga", 0.3333, 0.6667, 0.2131], ["Ga", 0.3333, 0.1667, 0.2131], ["Ga", 0.5, 0.5, 0.2131], ["Ga", 0.6667, 0.8333, 0.2131], ["Ga", 0.5, 0.0, 0.2131], ["Ga", 0.6667, 0.3333, 0.2131], ["Ga", 0.8333, 0.6667, 0.2131], ["Ga", 0.8333, 0.1667, 0.2131], ["N", 0.1667, 0.6667, 0.2262], ["N", 0.3333, 1.0, 0.2262], ["N", 0.1667, 0.1667, 0.2262], ["N", 0.3333, 0.5, 0.2262], ["N", 0.5, 0.8333, 0.2262], ["N", 0.5, 0.3333, 0.2262], ["N", 0.6667, 0.6667, 0.2262], ["N", 0.8333, 1.0, 0.2262], ["N", 0.6667, 0.1667, 0.2262], ["N", 0.8333, 0.5, 0.2262], ["N", 0.0, 0.8333, 0.2262], ["N", 1.0, 0.3333, 0.2262], ["H", 0.3333, 1.0, 0.2472], ["H", 0.1667, 0.1667, 0.2472], ["H", 0.3333, 0.5, 0.2472], ["H", 0.5, 0.8333, 0.2472], ["H", 0.6667, 0.6667, 0.2472], ["H", 0.6667, 0.1667, 0.2472], ["H", 0.8333, 0.5, 0.2472], ["H", 0.0, 0.8333, 0.2472], ["H", 1.0, 0.3333, 0.2472], ["La", 0.6106, 0.1062, 0.7182], ["La", 0.6262, 0.3772, 0.9456], ["O", 0.3908, 0.5892, 0.8913], ["La", 0.3979, 0.1789, 0.6451], ["O", 0.4471, 0.244, 0.8132], ["O", 0.8845, 0.393, 0.664], ["O", 0.5768, 0.8024, 0.8338], ["O", 0.1375, 0.8547, 0.9624], ["O", 0.8594, 0.0774, 0.6671], ["O", 0.9621, 0.4704, 0.9053], ["La", 0.7778, 0.3133, 0.8763], ["La", 0.7709, 0.8601, 0.6935], ["O", 0.2882, 0.228, 0.6098], ["O", 0.5243, 0.0771, 0.67], ["La", 0.1854, 0.0449, 0.7146], ["O", 0.1119, 0.8862, 0.7882], ["Ca", 0.2575, 0.3987, 0.753], ["Ca", 0.0302, 0.8288, 0.6408], ["O", 0.9034, 0.633, 0.6115], ["O", 0.1764, 0.0507, 0.6667], ["O", 0.3076, 0.6388, 0.6146], ["O", 0.9694, 0.9541, 0.6126], ["Ca", 0.2558, 0.8358, 0.765], ["O", 0.1404, 0.6911, 0.6649], ["La", 0.7313, 0.1655, 0.6428], ["La", 0.3791, 0.8387, 0.6448], ["O", 0.9495, 0.8283, 0.8431], ["O", 0.0454, 0.9561, 0.91], ["O", 0.9671, 0.0211, 0.9617], ["La", 0.5724, 0.4049, 0.7824], ["O", 0.0697, 0.7367, 0.7322], ["O", 0.1826, 0.7635, 0.9049], ["Ca", 0.5986, 0.7638, 0.757], ["O", 0.3669, 0.9653, 0.7273], ["O", 0.148, 0.2288, 0.7221], ["La", 0.059, 0.5061, 0.6328], ["O", 0.8298, 0.2368, 0.7856], ["O", 0.8435, 0.1733, 0.9018], ["La", 0.3104, 0.7131, 0.7123], ["O", 0.3653, 0.6608, 0.754], ["Ca", 0.9946, 0.3333, 0.9359], ["O", 0.7437, 0.4155, 0.7284], ["La", 0.7081, 0.0087, 0.9348], ["O", 0.4959, 0.8806, 0.9184], ["La", 0.3603, 0.6611, 0.8075], ["La", 0.1607, 0.5822, 0.8769], ["Ca", 0.0139, 0.6472, 0.9366], ["O", 0.9529, 0.9441, 0.7249], ["O", 0.1171, 0.5654, 0.7905], ["La", 0.089, 0.0593, 0.8112], ["O", 0.6103, 0.3552, 0.9031], ["O", 0.6964, 0.6807, 0.7294], ["Ca", 0.0554, 0.1484, 0.6364], ["O", 0.8526, 0.2189, 0.7262], ["O", 0.176, 0.3349, 0.9601], ["La", 0.9499, 0.0575, 0.8792], ["O", 0.9156, 0.2288, 0.6107], ["O", 0.3964, 0.1637, 0.9614], ["O", 0.8288, 0.6859, 0.6722], ["O", 0.5207, 0.5814, 0.7942], ["Ca", 0.7038, 0.5198, 0.6377], ["Ca", 0.3235, 0.8916, 0.938], ["Ca", 0.9067, 0.7695, 0.7561], ["O", 0.2379, 0.4587, 0.84], ["La", 0.0136, 0.6626, 0.8169], ["O", 0.2159, 0.1036, 0.8542], ["O", 0.6403, 0.9214, 0.7238], ["O", 0.6555, 0.8057, 0.9618], ["La", 0.025, 0.2916, 0.6936], ["O", 0.7864, 0.1991, 0.9646], ["Ca", 0.9249, 0.1031, 0.7535], ["O", 0.8055, 0.9018, 0.7853], ["Ca", 0.8554, 0.8222, 0.9369], ["O", 0.8022, 0.599, 0.7927], ["Ca", 0.028, 0.3449, 0.8142], ["O", 0.9245, 0.1159, 0.8348], ["O", 0.1097, 0.2362, 0.7833], ["Ca", 0.1216, 0.8813, 0.8751], ["O", 0.109, 0.4998, 0.7185], ["La", 0.3256, 0.3574, 0.8663], ["O", 0.2245, 0.7748, 0.845], ["O", 0.1612, 0.2632, 0.8996], ["Ca", 0.924, 0.4121, 0.754], ["Ca", 0.3894, 0.5183, 0.6449], ["O", 0.3311, 0.7176, 0.9639], ["O", 0.7456, 0.8705, 0.9014], ["La", 0.7335, 0.7361, 0.8206], ["La", 0.1817, 0.1427, 0.9387], ["O", 0.6104, 0.102, 0.8501], ["O", 0.5526, 0.5558, 0.6132], ["O", 0.5004, 0.4802, 0.9611], ["O", 0.2225, 0.8735, 0.6149], ["La", 0.946, 0.5893, 0.6977], ["O", 0.4388, 0.7052, 0.6736], ["O", 0.64, 0.3054, 0.6155], ["O", 0.9538, 0.4635, 0.8464], ["O", 0.5514, 0.9885, 0.6129], ["La", 0.4375, 0.6314, 0.9374], ["La", 0.3946, 0.034, 0.8312], ["La", 0.5843, 0.4658, 0.7103], ["O", 0.4452, 0.9162, 0.7969], ["O", 0.8127, 0.6222, 0.9599], ["O", 0.1536, 0.382, 0.6502], ["La", 0.703, 0.0438, 0.8112], ["Ca", 0.545, 0.8226, 0.8779], ["O", 0.0054, 0.4935, 0.9639], ["O", 0.4959, 0.3909, 0.6652], ["O", 0.4334, 0.3521, 0.7442]]}, "definitions": "The barrier for holes is the channel's valence edge less the insulator's, and that for electrons is the insulator's conduction edge less the channel's. By our own rule, the glass's valence edge passes over one filled level for every 20 anions, which in oxides usually puts it 0.2 to 0.7 eV under the highest, and with nitrogen can put it further. Its conduction edge passes over up to as many empty levels that are spread over fewer than ten atoms.", "run_times": ["r²SCAN and HSE06 on the channel's crystal (4 atoms): 11 s on 16 vCPUs (Intel Xeon).", "melt, quench and vibrations of the glass with PET-MAD, 6 runs (99 atoms): 762 to 4,415 s each on 4 vCPUs (AMD EPYC, Intel Xeon).", "r²SCAN relaxation of the glass in the DFT code, 6 runs (99 atoms): 246 to 858 s each on 16 vCPUs (AMD EPYC, Intel Xeon).", "levels of the glass in the DFT code, once with HSE06 and twice with dielectric-dependent PBE0, 6 runs (99 atoms): 327 to 1,084 s each on 16 vCPUs (AMD EPYC, Intel Xeon).", "melt and quench of the insulator on the channel with PET-MAD, 10 runs (276 atoms): 715 to 1,442 s each on 16 vCPUs (AMD EPYC, Intel Xeon).", "r²SCAN relaxation of the stack in the DFT code, 10 runs (366 atoms): 566 to 914 s each on 16 vCPUs (AMD EPYC, Intel Xeon)."]}